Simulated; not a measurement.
{"reaction": "TaHCl4 → TaHCl3 + Cl", "what": "Loss of Cl from tetrachlorohydridotantalum as a radical, in the gas", "about": "Each species is calculated as one uncharged molecule in vacuum, in its lowest form found, whatever its form in a real solid, liquid or vapour. Molecules are chosen to fill series, and some have never been made.", "series": ["Loss of Cl from TaCl4Z as a radical, in the gas"], "method": {"program": "The DFT code, in Gaussian basis sets, with all electrons and scalar relativity (X2C).", "structures": "Shapes, conformers and spins were searched with the learned potential OrbMol-v2. The lowest few of each spin were then relaxed in PBE0-D3(BJ), which also gave the harmonic vibrations. That used x2c-TZVPPall on C and H, and the energies' basis on other atoms.", "energies": "Single points on those structures, each with a search for lower electronic states, in x2c-TZVPPall (quadruple zeta from K on) with added diffuse functions, and with no counterpoise correction. Open shells are unrestricted, and so is a singlet where that lowers it. Each species has the spin that is lowest in ωB97M-V, which is the main method. ωB97M(2) is a double hybrid. Its second-order term can fail badly for a partly filled d shell, above all in the first row.", "CCSD(T)": "On restricted Hartree–Fock orbitals, in x2c-TZVPPall, plus MP2's change on going to x2c-QZVPPall with added diffuse functions. Hf to Hg instead have cc-pwCVTZ-PP and cc-pwCVQZ-PP, with core potentials. The valence is correlated, with any shells just under it, and the rest is frozen. It isn't extrapolated to a complete basis.", "thermal_terms": "An ideal gas at 1 bar, of rigid rotors with PBE0-D3(BJ)'s unscaled harmonic vibrations. The entropy of modes under about 100 cm⁻¹ is damped by Grimme's formula. Only one conformer counts, so entropies and free energies of floppy molecules are rough. All the methods share these terms, and the spin–orbit shift.", "charges_and_bond_orders": "Intrinsic charges and spin populations come from the DFT code's own form of intrinsic atomic orbitals, and bond orders are Wiberg–Mayer indices in similar orbitals.", "spin_orbit_coupling": "Its shift is that of self-consistent two-component PBE0, in a triple-zeta basis with spin–orbit core potentials on heavy atoms. A light degenerate radical has its first-order lowering instead, and a free F, Cl or Br atom has its hydride's shift plus that lowering (an atom's from the DFT code's built-in PBE atom)."}, "check_against_measurements": "On 30 measured transition metals' bond enthalpies (nearly all to F, Cl or methyl, and none of them to Zr or Hf), ωB97M-V is off by a mean of 18 kJ/mol (4.8%), and passes the marks that were set beforehand. Its changes between like molecules are 23% off, and 47 of the 49 clear ones have the right sign. The other methods' mean errors are PBE0-D3(BJ) 3.7%, r²SCAN-D4 6.2%, ωB97M(2) 5.3%, CCSD(T) 3.8% on 25. CCSD(T)'s leaves out 1 case with a free Cu atom or opposed spins, withheld by a rule made after this check showed that such values can be far off.", "check_of_the_search": "Of 139 random reactions that were searched again, with 2.5 times the effort and other random starts, 0 of 263 species and 2 of 32 saddles came out over 4 kJ/mol lower. The largest fall in a barrier was 41 kJ/mol (13%). The reaction enthalpies moved by a mean of 0.1 kJ/mol (0.04%). That leaves out 1 whose repeat hadn't ended.", "products_less_reactants": {"enthalpy_at_298_K_kJ_per_mol": {"ωB97M-V": 376.4, "PBE0-D3(BJ)": 387.8, "r²SCAN-D4": 398.5, "ωB97M(2)": 386.5, "CCSD(T)": 381.7}, "agreement": "The 5 values agree on its sign. They span 22 kJ/mol, or 6% of ωB97M-V's.", "its_parts_kJ_per_mol": {"ωB97M-V electronic energy": 387.2, "spin–orbit shift": -6.0, "PBE0-D3(BJ) zero-point energy": -7.8, "heating to 298 K": 2.9}, "PBE0-D3(BJ)_entropy_at_298_K_J_per_mol_K": 150, "ωB97M-V_Gibbs_energy_at_1_bar_kJ_per_mol": {"298 K": 332, "500 K": 301, "700 K": 271}, "D3(BJ)_dispersion's_part_of_PBE0's_value_kJ_per_mol": 8.7}, "the_broken_bond_in_PBE0-D3(BJ)": {"ligand": "Cl", "distances_Å": {"Ta–Cl": 2.29}, "bond_order": 1.01, "relaxed_force_constant_N_per_m": 252, "ligand's_intrinsic_charge_e": -0.28, "ligand's_Bader_charge_e": -0.54, "electronic_energy_to_part_the_unrelaxed_fragments_kJ_per_mol": 460, "their_relaxation_afterwards_kJ_per_mol": {"the rest": -62, "the ligand": 0}}, "ceilings_on_the_rate": {"method": "A rough ceiling, as no path was searched: the equilibrium constant, times the rate at which the two products would rejoin if every collision of hard spheres 5 Å across did so, and at most kT/h. A barrier to rejoining, a change of spin or the need to line up makes the real rate lower, perhaps by powers of ten. It's the forward rate alone, in the high-pressure limit, so a small molecule at a reactor's pressure can be far slower, and a surface far faster. The rates aren't checked against measurements, and an error of 10 kJ/mol changes one 8-fold at 300 °C. The methods share their entropies, whose error can be tenfold too, and isn't in the spread.", "200 °C": {"log10_of_the_rate_per_s": {"ωB97M-V": -23.9, "PBE0-D3(BJ)": -25.1, "r²SCAN-D4": -26.3, "ωB97M(2)": -25.0, "CCSD(T)": -24.5}, "spread_across_methods_in_powers_of_ten": 2.4, "in_ωB97M-V": {"set_by": "the products' parting", "ΔH_kJ_per_mol": 377, "log10_of_the_prefactor_of_exp(−ΔH/RT)_per_s": 17.7}}, "300 °C": {"log10_of_the_rate_per_s": {"ωB97M-V": -16.7, "PBE0-D3(BJ)": -17.7, "r²SCAN-D4": -18.7, "ωB97M(2)": -17.6, "CCSD(T)": -17.2}, "spread_across_methods_in_powers_of_ten": 2.0, "in_ωB97M-V": {"set_by": "the products' parting", "ΔH_kJ_per_mol": 377, "log10_of_the_prefactor_of_exp(−ΔH/RT)_per_s": 17.7}}, "400 °C": {"log10_of_the_rate_per_s": {"ωB97M-V": -11.6, "PBE0-D3(BJ)": -12.5, "r²SCAN-D4": -13.3, "ωB97M(2)": -12.4, "CCSD(T)": -12.0}, "spread_across_methods_in_powers_of_ten": 1.7, "in_ωB97M-V": {"set_by": "the products' parting", "ΔH_kJ_per_mol": 377, "log10_of_the_prefactor_of_exp(−ΔH/RT)_per_s": 17.7}}}, "species": [{"species": "TaHCl4", "name": "tetrachlorohydridotantalum", "formula": "HCl4Ta", "spin": "singlet", "starts_relaxed": {"by the learned potential": 16, "by DFT, until clearly higher": 3}, "in_PBE0-D3(BJ)": {"bonds_to_the_centre": [{"ligand": "H", "count": 1, "distances_Å": {"Ta–H": 1.722}, "bond_order": 0.84, "relaxed_force_constant_N_per_m": 228, "ligand's_intrinsic_charge_e": -0.16}, {"ligand": "Cl", "count": 2, "distances_Å": {"Ta–Cl": 2.29}, "bond_order": 1.01, "relaxed_force_constant_N_per_m": 252, "ligand's_intrinsic_charge_e": -0.28}, {"ligand": "Cl", "count": 2, "distances_Å": {"Ta–Cl": 2.26}, "bond_order": 1.07, "relaxed_force_constant_N_per_m": 268, "ligand's_intrinsic_charge_e": -0.25}], "angles_degrees": {"Cl–Ta–Cl": [96, 122, 157], "Cl–Ta–H": [78, 119]}, "centre's_charge_e": {"intrinsic": 1.21, "Bader": 2.47}, "dipole_moment_D": 0.45, "highest_filled_level_eV": -8.66, "orbital_gap_eV": 5.42, "zero_point_energy_kJ_per_mol": 33.9, "entropy_at_298_K_J_per_mol_K": 381, "strongest_harmonic_infrared_bands_[cm⁻¹,km/mol]": [[368, 20], [383, 256], [409, 11], [906, 17], [1986, 88]], "atoms_Å": "Ta 0.000 0.000 0.000; H 0.245 1.136 -1.271; Cl 2.252 -0.191 -0.365; Cl -2.119 0.804 -0.321; Cl -0.493 -2.144 -0.519; Cl 0.180 0.693 2.144"}}, {"species": "TaHCl3", "name": "trichlorohydridotantalum", "formula": "HCl3Ta", "spin": "doublet", "⟨S²⟩_in_ωB97M-V": 0.753, "starts_relaxed": {"by the learned potential": 16, "by DFT, until clearly higher": 5}, "in_PBE0-D3(BJ)": {"bonds_to_the_centre": [{"ligand": "H", "count": 1, "distances_Å": {"Ta–H": 1.734}, "bond_order": 0.89, "relaxed_force_constant_N_per_m": 220, "ligand's_intrinsic_charge_e": -0.2}, {"ligand": "Cl", "count": 2, "distances_Å": {"Ta–Cl": 2.257}, "bond_order": 1.09, "relaxed_force_constant_N_per_m": 276, "ligand's_intrinsic_charge_e": -0.28}, {"ligand": "Cl", "count": 1, "distances_Å": {"Ta–Cl": 2.272}, "bond_order": 1.04, "relaxed_force_constant_N_per_m": 273, "ligand's_intrinsic_charge_e": -0.31}], "angles_degrees": {"Cl–Ta–Cl": [109, 130], "Cl–Ta–H": [95, 116]}, "centre's_charge_e": {"intrinsic": 1.07, "Bader": 2.11}, "centre's_intrinsic_spin_population": 0.98, "dipole_moment_D": 0.68, "highest_filled_level_eV": -5.87, "orbital_gap_eV": 2.83, "zero_point_energy_kJ_per_mol": 26.1, "entropy_at_298_K_J_per_mol_K": 366, "strongest_harmonic_infrared_bands_[cm⁻¹,km/mol]": [[400, 151], [420, 113], [558, 78], [1950, 113]], "atoms_Å": "Ta 0.000 0.000 0.000; H 0.006 1.541 -0.796; Cl -1.489 0.590 1.591; Cl 2.246 -0.192 0.111; Cl -0.841 -1.726 -1.215"}}, {"species": "Cl", "name": "chlorine atom", "formula": "Cl", "smiles": "[Cl]", "spin": "doublet", "⟨S²⟩_in_ωB97M-V": 0.752}], "run_times": ["search over shapes, conformers and spins, with the learned potential OrbMol-v2, 2 runs (5 to 6 atoms): 15 to 20 s each on 4 vCPUs (AMD EPYC).", "PBE0-D3(BJ) relaxations and vibrations, in the DFT code, 3 runs (1 to 6 atoms): 5 to 1,769 s each on 4 vCPUs (AMD EPYC, Intel Xeon).", "single points in four functionals, with PBE0's charges and bond orders, in the DFT code, 3 runs (1 to 6 atoms): 7 to 211 s each on 4 vCPUs (AMD EPYC, Intel Xeon).", "PBE0 single points without and with spin–orbit coupling, in the DFT code, 3 runs (2 to 6 atoms): 3 to 56 s each on 4 vCPUs (AMD EPYC).", "CCSD(T) in a triple-zeta basis, and MP2 in a quadruple-zeta one, in the DFT code, 2 runs (5 to 6 atoms): 32 to 166 s each on 16 vCPUs (AMD EPYC).", "CCSD(T) in a triple-zeta basis, and MP2 in a quadruple-zeta one, in the DFT code (1 atoms): 4 s on 4 vCPUs (AMD EPYC).", "PBE0-D3(BJ) single points of the two unrelaxed fragments, in the DFT code (5 atoms): 24 s on 4 vCPUs (AMD EPYC)."]}